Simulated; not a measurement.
{"formula": "BaAu2F12", "space_group": "P-43m", "property": "thermal expansion", "method": {"name": "harmonic phonons by finite displacements in r²SCAN", "program": "Our DFT code for the forces and phonopy 4.13 for the interpolation, with our own scripts for the force constants and sums", "known_error": "In our tests of r²SCAN, 11 of 136 crystals with a measured structure had an imaginary mode, and in 7 crystals whose lowest mode was at 20i to 73i cm⁻¹, VASP's lay within 9 cm⁻¹ of it."}, "notes": ["The values leave out spin–orbit coupling.", "The remaining notes are on the crystal's structure and ground state.", "A real form can lie above another if it is made at high pressure or temperature. DFT can also misrank two forms, as r²SCAN puts rutile above anatase, and hcp Co above bcc.", "In our tests on compounds of Rh, Ir, Pd, Pt or Au with oxygen or a halogen, the gap in r²SCAN was typically 30 to 50% narrower than HSE06's, which may itself be too wide.", "With spin–orbit coupling a gap in r²SCAN is usually too narrow, so it needn't be nearer the real one than the gap without."], "caution": "Some of these results are doubtful; see the notes after them.", "values": {"mean_linear_expansion_at_300_K_1e-6_per_K": null}, "structure": {"cell": {"a": 10.267}, "sites": [["Ba", "1a", 0, 0, 0], ["Ba", "3d", 0.5, 0, 0], ["Au", "4e", 0.2141, 0.2141, 0.2141], ["Au", "4e", 0.7164, 0.7164, 0.7164], ["F", "12i", 0.0858, 0.0858, 0.2654], ["F", "12i", 0.1578, 0.1578, 0.6496], ["F", "12i", 0.3356, 0.3356, 0.1507], ["F", "12i", 0.4049, 0.4049, 0.7804]], "relaxed_in": "r²SCAN", "starting_structure": "a measured one from the Crystallography Open Database"}, "ground_state": {"method": "r²SCAN", "program": "our DFT code", "energy_above_hull_meV_per_atom": 39, "magnetic_order": "none"}, "notes_on_the_results": {"notes": ["No expansion was calculated, since the quasi-harmonic approximation needs every phonon to be real.", "There are imaginary modes at 4 of the 4 wavevectors that were calculated. The lowest calculated mode is 55i cm⁻¹ at Γ. It has 98% of its kinetic energy on F. F moves furthest. So the crystal would distort at 0 K, unless zero-point motion prevents it. Heat can make such a structure stable, which harmonic phonons can't show.", "The remaining notes are on the crystal's structure and ground state.", "The crystal's relaxation moved far from the starting structure.", "Its volume ends 12% larger than in the measured structure from which it began, which is beyond the usual error.", "The crystal lies 39 meV per atom above another structure of this formula, one built by analogy with a form of BaSb₂F₁₂, in space group P1.", "The ground state's band edges weren't searched for again with spin–orbit coupling, so its gap with that may be too wide."]}, "run_times": {"this_property": ["Our DFT code, r²SCAN single point, 85 runs: from 35 s (60 atoms, 32 k-points) to 6.1 min (120 atoms, 16 k-points) on 16 vCPUs, summing to 4.3 h.", "Our DFT code, r²SCAN DFPT permittivity and Born charges with their ground state (60 atoms, 3×3×3 k-mesh, further k-points of its own for the field's response): 2.2 min on 16 vCPUs (AMD EPYC).", "phonopy, phonon spectrum and thermal properties from given force constants (60 atoms): 8 s on 4 vCPUs (AMD EPYC).", "phonopy, phonon density of states from given force constants (60 atoms): 3 s on 4 vCPUs (AMD EPYC).", "Together these used 69 vCPU-hours."]}}